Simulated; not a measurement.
{"formula": "ZnCr2GeO6", "space_group": "R3", "property": "band gap", "method": {"name": "HSE06, without phonons or spin–orbit coupling", "program": "dft", "known_error": "In our tests on 44 magnetic insulators of 3d metals, HSE06 missed the measured gap, mostly an edge of absorption, by 0.7 eV on average, and was usually too wide."}, "notes": ["Excitations within a partly filled d shell can absorb light far below this gap.", "Coordinates of k are in the reciprocal axes of the conventional cell.", "The remaining notes are on the crystal's structure and ground state.", "r²SCAN+U can choose the wrong magnetic order, or give one to a crystal that really has none."], "structure": {"cell": {"a": 5.007, "c": 13.548}, "sites": [["Zn", "3a", 0, 0, 0], ["Cr", "3a", 0, 0, 0.2141], ["Cr", "3a", 0, 0, 0.7197], ["Ge", "3a", 0, 0, 0.519], ["O", "9b", 0.0085, 0.3534, 0.791], ["O", "9b", 0.0512, 0.6827, 0.2836]], "relaxed_in": "r²SCAN+U (U = 1 eV on Cr)", "starting_structure": "a calculated one from the Alexandria database"}, "values": {"band_gap_eV": 4.31, "gap_type": "direct", "valence_top_at": "zone-boundary point k = (0, 0.5, 1)", "conduction_bottom_at": "zone-boundary point k = (0, 0.5, 1)", "least_direct_gap_eV": 4.31, "sizes_of_the_largest_moments_within_atomic_spheres_μB": {"Cr": 2.5}}, "ground_state": {"method": "r²SCAN+U", "program": "dft", "energy_above_hull_meV_per_atom": 66, "band_gap_eV": 2.8, "magnetic_order": "ferromagnetic"}, "notes_on_the_results": {"notes": ["Both edges belong to the majority spin."]}, "run_times": {"this_property": ["HSE06 single point with band energies (10 atoms, 4×4×4 k-mesh, bands at 2 k-points, spin-polarised): 25 s on 16 vCPUs (Intel Xeon)."]}}